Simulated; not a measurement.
{"formula": "Y3Au7Ge4", "space_group": "C2/m", "property": "band gap", "method": {"name": "HSE06, without phonons or spin–orbit coupling", "program": "dft", "known_error": "In our tests HSE06 closed several narrow gaps, of up to 0.3 eV, and an optical one of 0.75 eV. A zero can also be false where the real crystal has a lower symmetry."}, "values": {"band_gap_eV": 0.0, "band_gap_with_spin_orbit_eV": null}, "structure": {"cell": {"a": 16.07, "b": 4.339, "c": 9.74, "beta": 126.42}, "sites": [["Y", "2a", 0, 0, 0], ["Y", "4i", 0.3103, 0, 0.3116], ["Au", "2c", 0, 0, 0.5], ["Au", "4i", 0.1482, 0, 0.4111], ["Au", "4i", 0.3293, 0, 0.9668], ["Au", "4i", 0.4943, 0, 0.6926], ["Ge", "4i", 0.1286, 0, 0.8473], ["Ge", "4i", 0.3345, 0, 0.714]], "relaxed_in": "r²SCAN", "starting_structure": "a calculated one from the Alexandria database"}, "ground_state": {"method": "r²SCAN", "program": "dft", "energy_above_hull_meV_per_atom": 33, "band_gap_eV": 0.0, "band_gap_with_spin_orbit_eV": 0.0, "magnetic_order": "none"}, "notes_on_the_results": {"notes": ["HSE06 with spin–orbit coupling wasn't run, since so plain a metal would have no gap with it either."]}, "run_times": {"this_property": ["HSE06 single point with band energies (14 atoms, 72 k-points, bands at 13 k-points): 65 s on 16 vCPUs (AMD EPYC)."]}}